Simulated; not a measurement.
{"formula": "Pd7AgAs2", "space_group": "I4/mmm", "property": "Bader charges", "method": {"name": "r²SCAN, with Bader's analysis of the density", "program": "our DFT code", "known_error": "In our tests on over 100 crystals, our DFT code's and VASP's mean charges of an element differed by 0.01 e in the median, and by about 0.3 e at most, in perchlorates, where our DFT code's match a calculation with all the electrons."}, "notes": ["Sites are numbered by element in the order of the structure's list, and are given only where an element's atoms differ by 0.05 e or more.", "A Bader charge is not an oxidation state: in a salt it's usually smaller, and in an alloy it also counts how the atoms share the space.", "Our own script averages the atoms' charges, and gives any maximum of the density on a bond between two like atoms of a non-metal or metalloid to those atoms.", "Electrons between the atoms, as in an electride, count as an atom's unless the density has a maximum there."], "structure": {"cell": {"a": 4.029, "c": 19.966}, "sites": [["Pd", "2a", 0, 0, 0], ["Pd", "4d", 0, 0.5, 0.25], ["Pd", "8g", 0, 0.5, 0.1003], ["Ag", "2b", 0, 0, 0.5], ["As", "4e", 0, 0, 0.1706]], "relaxed_in": "r²SCAN", "starting_structure": "a calculated one from the Alexandria database"}, "values": {"mean_charges_e": {"Pd": -0.08, "Ag": 0.14, "As": 0.19}, "charges_of_unlike_sites_e": {"Pd1": -0.14, "Pd2": -0.03, "Pd3": -0.08}, "mean_basin_volumes_Å3": {"Pd": 16.8, "Ag": 15.6, "As": 14.4}}, "ground_state": {"method": "r²SCAN", "program": "our DFT code", "energy_above_hull_meV_per_atom": 30, "magnetic_order": "none"}, "run_times": {"this_property": ["Our DFT code, r²SCAN single point with Bader charges (10 atoms, 576 k-points): 35 s on 4 vCPUs (AMD EPYC)."]}}